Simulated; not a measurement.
{"formula": "C9H6O4", "space_group": "P2_1/c", "property": "Bader charges", "method": {"name": "r²SCAN+rVV10, with Bader's analysis of the density", "program": "our DFT code", "known_error": "In our tests on over 100 crystals, our DFT code's and VASP's mean charges of an element differed by 0.01 e in the median, and by about 0.3 e at most, in perchlorates, where our DFT code's match a calculation with all the electrons."}, "notes": ["Sites are numbered by element in the order of the structure's list, and are given only where an element's atoms differ by 0.05 e or more.", "A Bader charge is not an oxidation state: in a salt it's usually smaller, and in an alloy it also counts how the atoms share the space.", "Our own script averages the atoms' charges, and gives any maximum of the density on a bond between two like atoms of a non-metal or metalloid to those atoms.", "The remaining notes are on the crystal's structure and ground state.", "In a crystal of molecules, the gap in r²SCAN+rVV10 was typically 35 to 45% narrower than by G₀W₀ in our tests."], "structure": {"cell": {"a": 6.722, "b": 12.223, "c": 9.068, "beta": 111.35}, "sites": [["C", "4e", -0.0149, 0.1469, 0.1045], ["C", "4e", 0.1112, 0.0313, 0.3093], ["C", "4e", 0.1587, 0.5586, 0.9057], ["C", "4e", 0.1874, 0.1361, 0.363], ["C", "4e", 0.2852, 0.5361, 0.0635], ["C", "4e", 0.313, 0.1586, 0.5181], ["C", "4e", 0.3597, 0.612, 0.1957], ["C", "4e", 0.3586, 0.0678, 0.6183], ["C", "4e", 0.4838, 0.0598, 0.7917], ["H", "4e", 0.0454, 0.1539, 0.0083], ["H", "4e", 0.1025, 0.6397, 0.8629], ["H", "4e", 0.1779, 0.6779, 0.4293], ["H", "4e", 0.3754, 0.2392, 0.5592], ["H", "4e", 0.3505, 0.5855, 0.6755], ["H", "4e", 0.412, 0.1046, 0.8641], ["O", "4e", -0.0081, 0.0347, 0.1517], ["O", "4e", 0.1222, 0.2073, 0.2399], ["O", "4e", 0.3278, 0.7094, 0.2012], ["O", "4e", 0.4809, 0.5555, 0.328]], "relaxed_in": "r²SCAN+rVV10", "starting_structure": "a measured one from the Crystallography Open Database"}, "values": {"mean_charges_e": {"C": 0.45, "H": 0.1, "O": -1.15}, "charges_of_unlike_sites_e": {"C1": 0.93, "C2": 0.48, "C3": 0.05, "C4": 0.5, "C5": 0.0, "C6": 0.05, "C7": 1.57, "C8": -0.02, "C9": 0.44, "O1": -1.12, "O2": -1.12, "O3": -1.25, "O4": -1.11}, "mean_basin_volumes_Å3": {"C": 8.3, "H": 6.2, "O": 15.4}}, "ground_state": {"method": "r²SCAN+rVV10", "program": "our DFT code", "energy_above_hull_meV_per_atom": 270, "magnetic_order": "none"}, "notes_on_the_results": {"notes": ["The remaining notes are on the crystal's structure and ground state.", "Its volume ends 8% smaller than in the measured structure from which it began. The calculation leaves out thermal and zero-point expansion."]}, "run_times": {"this_property": ["Our DFT code, r²SCAN+rVV10 single point with Bader charges (76 atoms, 60 k-points): 55 s on 16 vCPUs (Intel Xeon)."]}}